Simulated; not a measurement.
{"formula": "Ra3Tc2O7", "space_group": "I4/mmm", "property": "magnetic ordering temperature, exchange couplings and magnons", "method": {"name": "r²SCAN linear response, with a classical Monte Carlo", "program": "The DFT code and UppASD 6.0.2", "known_error": "On insulators it came within a fifth of the measured ordering temperature for 10 of 16 in our first test, but within a quarter for only 3 of 11 in a second, where it gave 0.5 to 5 times the measured one."}, "notes": ["The spins are turned slightly, with all the electrons free to relax, and the energy is mapped on E = −Σ J e·e over pairs of unit vectors, so a positive J favours parallel spins.", "The response is on a k-mesh of 60 points, with 252 empty bands and a smearing of 0.05 eV.", "Moments on 4d and 5d elements, here Tc, often shrink when they're turned far, which this model leaves out. Of the insulators on which we first tested this response against measurement, only one had such spins.", "The Curie–Weiss temperature is much rougher than an ordering temperature, and can have the wrong sign where couplings compete.", "A coupling's neighbours are the number of such pairs that an atom of its first site has, on average.", "With the same couplings, quantum spins S would have mean-field and Curie–Weiss temperatures (S + 1)/S times as large as these classical ones.", "The values leave out spin–orbit coupling.", "The remaining notes are on the crystal's structure and ground state.", "Nearly all the compounds of Ra from which the hull is built are copies of like elements' compounds, so a missing competing phase is likelier than usual.", "r²SCAN can choose the wrong magnetic order, or give one to a crystal that really has none."], "caution": "Some of these results are doubtful; see the notes after them.", "values": {"neel_temperature_K": 529, "mean_field_temperature_K": 954, "curie_weiss_temperature_K": -832, "model_keeps_the_order": true, "magnon_bandwidth_meV": 191, "fastest_magnon_speed_km_per_s": 75, "mean_spins_with_what_they_induce_μB": {"Tc": 2.64}, "chief_couplings": [{"pair": "Tc–Tc", "distance_Å": 4.08, "neighbours": 4, "spins": "opposed", "J_meV": -45.7}, {"pair": "Tc–Tc", "distance_Å": 4.14, "neighbours": 1, "spins": "opposed", "J_meV": -45.8}, {"pair": "Tc–Tc", "distance_Å": 5.77, "neighbours": 4, "spins": "parallel", "J_meV": 1.6}, {"pair": "Tc–Tc", "distance_Å": 5.82, "neighbours": 4, "spins": "parallel", "J_meV": 2.3}, {"pair": "Tc–Tc", "distance_Å": 7.47, "neighbours": 4, "spins": "half opposed", "J_meV": 0.04}]}, "structure": {"cell": {"a": 4.083, "c": 22.07}, "sites": [["Ra", "2a", 0, 0, 0], ["Ra", "4e", 0, 0, 0.1838], ["Tc", "4e", 0, 0, 0.4061], ["O", "2b", 0, 0, 0.5], ["O", "4e", 0, 0, 0.315], ["O", "8g", 0, 0.5, 0.0946]], "relaxed_in": "r²SCAN", "starting_structure": "a guess, made by putting other elements into another crystal's structure, with its cell estimated from like compounds, by learned potentials and a fit to DFT's volumes"}, "ground_state": {"method": "r²SCAN", "program": "dft", "energy_above_hull_meV_per_atom": 7, "magnetic_order": "antiferromagnetic"}, "notes_on_the_results": {"notes": ["In this calculation it is an insulator.", "All of one atom's couplings add up to: Tc +247 meV. In such a sum each counts as positive where it favours this order. The model fades them out between 7 and 14 Å, and each sum is of the faded ones, though the chief couplings are given whole. In the model, parallel spins lie 231 meV per spin above this order, with the structure held.", "In the model this order is stable against every small turn, so no spiral, canting or other order lies lower.", "In one direction its order has next to no stiffness, since its layers or chains are hardly coupled or since couplings cancel, and a lone layer or chain of such spins never quite orders. So the Monte Carlo's figure is only an estimate: the temperature at which the order spreads across the finite sample that was simulated, or across one of its layers. Whether and where the real crystal orders would depend on its anisotropy and on quantum fluctuations, which are left out.", "The magnons are from linear spin-wave theory without anisotropy. The long waves' speed in the slowest direction couldn't be settled.", "The remaining notes are on the crystal's structure and ground state.", "Without a U, the gap in r²SCAN of a compound with moments on an open d shell can be several times too narrow."]}, "run_times": {"this_property": ["r²SCAN single point (24 atoms, 48 k-points, spin-polarised, light settings): 88 s on 4 vCPUs (Intel Xeon).", "r²SCAN single point with exchange couplings (24 atoms, 60 k-points, spin-polarised): 7.4 min on 16 vCPUs (Intel Xeon).", "UppASD, classical Heisenberg Monte Carlo temperature scan with the model's ground state and spin waves (4 spins and 258 couplings per cell, supercells of some thousands of spins): 43 s on 16 vCPUs (AMD EPYC).", "Together these used 2.3 vCPU-hours."]}}